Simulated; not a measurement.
{"formula": "Sr2ScAlS5", "space_group": "Cmc2_1", "property": "band gap under pressure", "method": {"name": "r²SCAN, from cells of slightly less and more volume with the shape and atoms relaxed, at 0 K", "program": "dft", "known_error": "In our tests of r²SCAN on nine mostly stiff crystals without moments, the gap's dE/d ln V was on average 1.0 eV from the measured one and its dE/dP 7 meV per GPa, though a soft crystal's error per GPa can be many times that."}, "notes": ["The remaining notes are on the crystal's structure and ground state.", "The gap in r²SCAN is typically 20 to 30% too narrow, by our tests."], "structure": {"cell": {"a": 3.864, "b": 17.317, "c": 12.316}, "sites": [["Sr", "4a", 0, 0.1164, 0], ["Sr", "4a", 0, 0.1298, 0.3616], ["Sc", "4a", 0, 0.2101, 0.6544], ["Al", "4a", 0, 0.4393, 0.2479], ["S", "4a", 0, 0.0495, 0.647], ["S", "4a", 0, 0.2919, 0.0176], ["S", "4a", 0, 0.3132, 0.3019], ["S", "4a", 0, 0.3516, 0.6769], ["S", "4a", 0, 0.5007, 0.4039]], "relaxed_in": "r²SCAN", "starting_structure": "a calculated one from the Alexandria database"}, "values": {"gap_slope_with_pressure_meV_per_GPa": -55.2, "gap_slope_with_log_volume_eV": 2.81, "least_direct_gap_slope_with_log_volume_eV": 2.41, "hydrostatic_bulk_modulus_GPa": 50.9}, "ground_state": {"method": "r²SCAN", "program": "dft", "energy_above_hull_meV_per_atom": 12, "band_gap_eV": 2.32, "magnetic_order": "none"}, "notes_on_the_results": {"notes": ["With 2% less and more volume (steps of 0.02 in ln V), and the shape and atoms relaxed, the pressure changes by +1.07 and −0.97 GPa, which is a bulk modulus of 50.9 GPa. Each 1% of volume changes a by 0.22%, b by 0.39% and c by 0.39%.", "The r²SCAN gap changes by −58 meV when squeezed and by +55 meV when stretched, so dE/d ln V is 2.81 eV and dE/dP is −55.2 meV per GPa.", "The least direct gap changes by −49 meV when squeezed and by +47 meV when stretched, so its dE/d ln V is 2.41 eV and its dE/dP is −47.4 meV per GPa."]}, "run_times": {"this_property": ["r²SCAN relaxation in a fixed cell, 8 runs (18 atoms, 120 k-points): from 26 s (4 steps) to 57 s (6 steps) on 16 vCPUs, summing to 5.1 min.", "r²SCAN single point with band energies, 3 runs (18 atoms, 24 k-points, bands at 54 k-points): 19 to 28 s each on 16 vCPUs, summing to 67 s.", "Together these used 99 vCPU-minutes."]}}